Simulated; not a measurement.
{"formula": "VMo4", "space_group": "C2/m", "property": "relaxed structure and formation energy", "method": {"name": "r²SCAN", "program": "dft", "known_error": "On alloys and other crystals with few anions or none in our tests, it missed measured formation enthalpies by 0.05 eV per atom and volumes by 1.5% on average. Its competing phases and elements may have used one too. Put on one zero, their energies agreed within 0.13 meV per atom in nine of ten, but about one magnetic run in fifty ended in another state."}, "notes": ["A learned potential took the relaxation's first steps, and DFT finished it. No distortion of lower symmetry was looked for, except any that an order of spins or orbitals brings, so the crystal may be unstable against one.", "The hull is built from a list of measured and predicted phases of these elements, in the same method. Most of those were relaxed by a learned potential and then loosely by DFT, which in a few left the potential's cell as it was.", "In our tests the cohesive energies of 22 transition metals missed by 0.4 eV per atom on average, and a compound carries its elements' errors in proportion.", "The states at the Fermi level are averaged over about 0.1 eV.", "A label such as Mo1 counts that element's sites, in the structure's order.", "The formation energy is relative to bcc V and bcc Mo."], "structure": {"cell": {"a": 12.814, "b": 4.403, "c": 2.712, "beta": 98.02}, "sites": [["V", "2a", 0, 0, 0], ["Mo", "4i", 0.1979, 0, 0.7973], ["Mo", "4i", 0.4015, 0, 0.5993]], "relaxed_in": "r²SCAN", "before_relaxation": {"source": "a calculated one from the Alexandria database", "space_group": "C2/m", "cell": {"a": 12.879, "b": 4.424, "c": 2.725, "beta": 98.08}, "sites": [["V", "2a", 0, 0, 0], ["Mo", "4i", 0.1979, 0, 0.7974], ["Mo", "4i", 0.4015, 0, 0.6]]}}, "values": {"formation_energy_eV_per_atom": -0.079, "energy_above_hull_meV_per_atom": 11, "cohesive_energy_eV_per_atom": 5.52, "band_gap_eV": 0.0, "states_at_fermi_level_per_eV_per_atom": 0.5, "unenhanced_sommerfeld_coefficient_mJ_per_K2_per_mol_of_atoms": 1.18, "density_g_per_cm3": 9.53, "volume_Å3_per_atom": 15.15, "magnetic_order": "none", "dimensions_of_bonding": 3, "is_polar": false, "nearest_neighbours_Å": {"Mo–Mo": 2.65, "V–Mo": 2.67}, "neighbours": {"V": "12 Mo (6 at 2.67 to 2.69 and 6 at 3.09 to 3.11 Å) and 2 V at 2.71 Å", "Mo1": "2 V at 2.67 and 3.09 Å and 12 Mo (7 at 2.69 to 2.74 and 5 at 3.12 to 3.15 Å)", "Mo2": "10 Mo (6 at 2.65 to 2.74 and 4 at 3.09 to 3.15 Å) and 4 V (2 at 2.69 and 2 at 3.11 Å)"}, "lowest_mixture_of_other_formulas": [{"formula": "V2Mo7", "space_group": "P-3m1", "share_of_atoms": 0.6, "formation_energy_eV_per_atom": -0.098, "structure_is_by_analogy": true}, {"formula": "VMo5", "space_group": "Cmmm", "share_of_atoms": 0.4, "formation_energy_eV_per_atom": -0.078, "structure_is_from": "Alexandria"}], "energy_above_that_mixture_meV_per_atom": 11}, "notes_on_the_results": {"notes": ["Another structure of this formula, one built by analogy with a form of TiMo₄, in space group R-3m, lies 10 meV per atom below the crystal. That structure has a formation energy of −0.089 eV per atom and 15.1 Å³ per atom, and is listed with 5 atoms in its primitive cell. On its own mesh of k-points, that structure's gap is zero in r²SCAN.", "The relaxed crystal is itself among the listed phases, one from Alexandria.", "No lower state came from starting with parallel or opposed spins."]}, "run_times": {"relaxation_and_ground_state": ["The learned potential PET-OMat, first guess at the structure, which DFT may not use (5 atoms): 13 s on 4 vCPUs (AMD EPYC).", "r²SCAN single point, 8 runs (5 atoms): from 8 s (120 k-points, spin-polarised) to 17 s (1,152 k-points) on 4 vCPUs (AMD EPYC), summing to 89 s.", "r²SCAN single point, 4 runs (10 atoms, spin-polarised, light settings): from 9 s (243 k-points) to 13 s (240 k-points) on 16 vCPUs (AMD EPYC), summing to 44 s.", "r²SCAN relaxation, 2 runs (5 atoms, 5 steps): 7 s (528 k-points) and 10 s (1,152 k-points) on 16 vCPUs (AMD EPYC).", "r²SCAN single point with band energies (5 atoms, 594 k-points, bands at 796 k-points): 11 s on 16 vCPUs (AMD EPYC).", "Together these used 26 vCPU-minutes."]}}